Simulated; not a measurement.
{"formula": "Zr3ZnIn2", "space_group": "P4/mmm", "property": "surface energy and work function", "of": {"face": "(1 0 0)", "termination": "half a plane of ZnIn2, with 3 Zr at 1.56 Å beneath it as cut"}, "method": {"name": "r²SCAN on a slab", "program": "dft", "known_error": "In our r²SCAN tests, work functions were 0.2 eV too low on average and up to 0.7 (37 faces of 16 crystals), and five elements' mean surface energies within 21% of measurement; compounds' are untested."}, "notes": ["The surface stress is rough: in our test on one face of a metal, it went from 0.8 to 1.9 N/m with the mesh and the thickness.", "The cut leaves half of one plane on each side, and a face that ends in a whole plane can have very different values.", "The slab is bare and stoichiometric. A learned potential (PET-OMat) chose its cut and starting positions, from which r²SCAN relaxed it. A reconstruction may have been missed, and no other thickness was tried."], "values": {"surface_energy_J_per_m2": 1.65, "work_function_eV": 3.87, "tensile_surface_stress_averaged_over_directions_N_per_m": 1.0, "outer_atoms_move_out_from_slab_middle_A": {"Zn": -0.05, "In": -0.08}}, "structure": {"cell": {"a": 3.122, "c": 12.753}, "sites": [["Zr", "1a", 0, 0, 0], ["Zr", "2g", 0, 0, 0.3528], ["Zn", "1d", 0.5, 0.5, 0.5], ["In", "2h", 0.5, 0.5, 0.175]], "relaxed_in": "r²SCAN", "starting_structure": "a calculated one from the Alexandria database", "slab": {"atoms": 60, "thickness_A": 15.6, "surface_cell": {"a": 3.12, "b": 25.51, "gamma": 90.0}}}, "ground_state": {"method": "r²SCAN", "program": "dft", "energy_above_hull_meV_per_atom": 22, "magnetic_order": "none"}, "notes_on_the_results": {"notes": ["The cut breaks 20.1 Zr–In (3.14 to 3.16 Å), 10.0 Zr–Zn (2.90 Å), 7.5 Zr–Zr (3.12 Å), 5.0 In–In (3.12 Å) and 2.5 Zn–Zn (3.12 Å) bonds per nm², for the two new faces together.", "Another cut of this face gives 1.72 J/m², as the mean of its two sides."]}, "run_times": {"this_property": ["The learned potential PET-OMat, first guess at the structure, which DFT may not use (6 atoms): 6 s on 4 vCPUs (AMD EPYC).", "The learned potential PET-OMat, screening and relaxations of candidate slabs, 3 runs (at most 112 atoms): from 20 s (1 face) to 2.5 min (14 faces) on 16 vCPUs (AMD EPYC), summing to 3.8 min.", "r²SCAN relaxation in a fixed cell, 3 runs (cell with vacuum): from 47 s (30 atoms, 36 k-points, 5 steps) to 2.0 min (60 atoms, 24 k-points, 6 steps) on 16 vCPUs (Intel Xeon), summing to 4.0 min.", "r²SCAN relaxation in a fixed cell (6 atoms, 144 k-points, cell with vacuum, 4 steps): 31 s on 4 vCPUs (Intel Xeon).", "r²SCAN single point, 4 runs: from 11 s (12 atoms, 1,134 k-points) to 69 s (30 atoms, 72 k-points, cell with vacuum) on 16 vCPUs, summing to 3.0 min.", "r²SCAN single point, 4 runs (6 atoms): from 33 s (1,944 k-points) to 81 s (1,872 k-points) on 4 vCPUs (Intel Xeon), summing to 3.3 min.", "Together these used 3.1 vCPU-hours.", "These runs were for 4 cuts of its faces together."]}}